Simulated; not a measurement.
{"formula": "Ba2AgBi2", "space_group": "C2/m", "property": "electric field gradients and quadrupole couplings", "method": {"name": "r²SCAN+rVV10", "program": "dft", "known_error": "In our tests on 74 crystals, 83 quadrupole couplings of various elements lay typically 10% from the measured ones, and within 25% four times in five, though small ones can be far off."}, "notes": ["The gradients are for atoms at rest. Vzz is the tensor's principal value of largest size. A coupling is the size of eQVzz/h, for the isotope's tabulated quadrupole moment Q (Stone, IAEA, INDC(NDS)-0833, 2021, and for Bi arXiv:2503.19488). A site's number counts its element's sites in the structure's order. The gradients are calculated with harder PAW data than usual, which can change the gradients at elements other than Bi by about a tenth.", "Spin–orbit coupling is left out, which can move the gradients at and beside Bi. In our tests it moved some heavy elements' by next to nothing, and Bi's in Bi₂Se₃ by over half."], "caution": "Some of these results are doubtful; see the notes after them.", "structure": {"cell": {"a": 12.767, "b": 4.896, "c": 12.605, "beta": 112.25}, "sites": [["Ba", "4i", 0.0764, 0, 0.4026], ["Ba", "4i", 0.3124, 0, 0.8527], ["Ag", "4i", 0.4156, 0, 0.184], ["Bi", "4i", 0.0587, 0, 0.9157], ["Bi", "4i", 0.3359, 0, 0.3633]], "relaxed_in": "r²SCAN+rVV10", "starting_structure": "a calculated one from the Alexandria database"}, "values": {"sites": {"Ba1": {"Vzz_1e21_V_per_m2": -6.1, "asymmetry": 0.62, "isotope": "137Ba", "quadrupole_coupling_size_MHz": 34.8, "highest_NQR_line_MHz": 18.5}, "Ba2": {"Vzz_1e21_V_per_m2": 5.33, "asymmetry": 0.32, "isotope": "137Ba", "quadrupole_coupling_size_MHz": 30.4, "highest_NQR_line_MHz": 15.5}, "Ag": {"Vzz_1e21_V_per_m2": 13.8, "asymmetry": 0.4}, "Bi1": {"Vzz_1e21_V_per_m2": 80.6, "asymmetry": 0.59, "Vzz_axis": "towards a neighbouring Bi", "isotope": "209Bi", "quadrupole_coupling_size_MHz": 822, "highest_NQR_line_MHz": 133}, "Bi2": {"Vzz_1e21_V_per_m2": 36.0, "asymmetry": 0.01, "Vzz_axis": "towards a neighbouring Ag", "isotope": "209Bi", "quadrupole_coupling_size_MHz": 367, "highest_NQR_line_MHz": 61.2}}}, "ground_state": {"method": "r²SCAN+rVV10", "program": "dft", "energy_above_hull_meV_per_atom": 62, "magnetic_order": "none"}, "notes_on_the_results": {"notes": ["By Löwdin's projections, Bi1's p orbital along the axis of Vzz holds 0.95 electrons, and the two across it 1.39 each on average; Bi2's p orbital along the axis of Vzz holds 1.24 electrons, and the two across it 1.34 each on average. These counts move charge from anions to cations, so they compare only between sites with like neighbours, and to about 0.03 electron. In our tests such counts followed large changes of a gradient, but not always those of about 10%.", "At Ba1, Ba2 and Ag, a coarser mesh of k-points may change the gradient by up to a quarter, or by 0.04 × 10²¹ V/m² where it is small.", "The remaining notes are on the crystal's structure and ground state.", "Spin–orbit coupling takes the ground state's density of states at the Fermi level from 0.05 to 0.08 per eV per atom."]}, "run_times": {"this_property": ["r²SCAN+rVV10 single point with electric field gradients, 2 runs (10 atoms, 800 eV cutoff): 1.7 min (540 k-points) and 2.4 min (1,152 k-points) on 16 vCPUs (AMD EPYC).", "r²SCAN+rVV10 single point (10 atoms, 240 k-points): 26 s on 16 vCPUs (AMD EPYC).", "Together these used 72 vCPU-minutes."]}}